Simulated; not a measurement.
{"formula": "Co3Ir", "space_group": "Pnma", "property": "relaxed structure and formation energy", "method": {"name": "r²SCAN", "program": "dft", "known_error": "On magnetic metals in our tests, it missed measured formation enthalpies by 0.08 eV per atom and volumes by 2% on average. Its competing phases and elements may have used any of our builds. Put on one zero, their energies agreed within 0.13 meV per atom in nine of ten, but about one magnetic run in fifty ended in another state."}, "notes": ["A learned potential took the relaxation's first steps, and DFT finished it. No distortion of lower symmetry was looked for, except any that an order of spins or orbitals brings, so the crystal may be unstable against one.", "The values with spin–orbit coupling rest on a further run, with no atom moved and the spins started along c. All the others leave it out.", "The hull is built from a list of measured and predicted phases of these elements, in the same method. Most of those were relaxed by a learned potential and then loosely by DFT, which in a few left the potential's cell as it was.", "In our tests the cohesive energies of 22 transition metals missed by 0.4 eV per atom on average, and a compound carries its elements' errors in proportion.", "The states at the Fermi level are averaged over about 0.1 eV.", "A label such as Co1 counts that element's sites, in the structure's order.", "The formation energy is relative to ferromagnetic fcc Co (lower in r²SCAN than its usual form) and fcc Ir.", "r²SCAN puts the magnetic metals Cr, Fe and Co too low in energy beside many of their compounds, so one that has been made can seem unstable, most of all where that element is among its competing phases. In our tests, the formation energies of CoSb, Co₂P, Zr₂Co, HfCo₂, FeGe, FeSi and Cr₃Si lay about 0.1 to 0.2 eV per atom above measured ones, but those of Pt's alloys with Cr or Fe (CrPt₃, FePt, FePt₃ and Fe₃Pt) lay about as far below.", "r²SCAN can give a metal moments that are too large, or that the real one lacks, and can choose the wrong order."], "caution": "Some of these results are doubtful; see the notes after them.", "structure": {"cell": {"a": 4.485, "b": 8.284, "c": 5.098}, "sites": [["Co", "4c", 0.0783, 0.25, 0.1285], ["Co", "8d", 0.2454, 0.5048, 0.8704], ["Ir", "4c", 0.0737, 0.25, 0.6223]], "relaxed_in": "r²SCAN", "before_relaxation": {"source": "a calculated one from the Alexandria database", "space_group": "Pnma", "cell": {"a": 4.495, "b": 8.318, "c": 5.141}, "sites": [["Co", "4c", 0.0812, 0.25, 0.1289], ["Co", "8d", 0.2456, 0.5033, 0.8736], ["Ir", "4c", 0.078, 0.25, 0.6221]]}}, "values": {"formation_energy_eV_per_atom": 0.015, "energy_above_hull_meV_per_atom": 15, "cohesive_energy_eV_per_atom": 5.31, "band_gap_eV": 0.0, "states_at_fermi_level_per_eV_per_atom": 0.74, "unenhanced_sommerfeld_coefficient_mJ_per_K2_per_mol_of_atoms": 1.75, "density_g_per_cm3": 12.94, "volume_Å3_per_atom": 11.84, "magnetic_order": "ferromagnetic", "kind_of_order_is_decided_in_this_method": true, "net_moment_μB_per_formula_unit": 6.18, "formation_energy_with_spin_orbit_eV_per_atom": 0.011, "band_gap_with_spin_orbit_eV": 0.0, "states_at_fermi_level_with_spin_orbit_per_eV_per_atom": 0.75, "dimensions_of_bonding": 3, "is_polar": false, "nearest_neighbours_Å": {"Co–Co": 2.5, "Co–Ir": 2.52}, "neighbours": {"Co1": "8 Co (4 at 2.50, 2 at 2.56 and 2 at 2.60 Å) and 4 Ir at 2.52 to 2.60 Å [anticuboctahedron]", "Co2": "9 Co at 2.50 to 2.64 Å and 3 Ir (1 at 2.54, 1 at 2.57 and 1 at 2.58 Å) [cuboctahedron]", "Ir": "10 Co at 2.52 to 2.60 Å and 2 Ir at 2.59 Å [anticuboctahedron]"}, "lowest_mixture_of_other_formulas": [{"formula": "Co", "share_of_atoms": 0.75}, {"formula": "Ir", "share_of_atoms": 0.25}], "energy_above_that_mixture_meV_per_atom": 15}, "notes_on_the_results": {"notes": ["Another structure of this formula, one built by analogy with a form of Mn₃Ir, in space group P6_3/mmc, lies 1 meV per atom above the crystal, which counts as a tie, and has nearly the same volume."]}, "run_times": {"relaxation_and_ground_state": ["The learned potential PET-OMat, first guess at the structure, which DFT may not use (16 atoms): 12 s on 4 vCPUs (Intel Xeon).", "r²SCAN single point, 2 runs (16 atoms): 21 s (252 k-points, light settings) and 24 s (48 k-points, spin-polarised) on 4 vCPUs (AMD EPYC).", "r²SCAN single point, 14 runs (16 atoms, spin-polarised): from 11 s (252 k-points, light settings) to 78 s (448 k-points) on 16 vCPUs (AMD EPYC), summing to 6.6 min.", "r²SCAN relaxation, 3 runs (16 atoms, 216 k-points, spin-polarised): from 30 s (6 steps) to 64 s (7 steps) on 16 vCPUs (AMD EPYC), summing to 2.1 min.", "r²SCAN single point with band energies (16 atoms, 448 k-points, bands at 212 k-points, spin-polarised): 58 s on 16 vCPUs (AMD EPYC).", "r²SCAN single point with density of states (16 atoms, 108 k-points, 864-point k-mesh for the density of states, spin-polarised): 17 s on 16 vCPUs (AMD EPYC).", "r²SCAN+SOC single point with density of states (16 atoms, 108 k-points, 864-point k-mesh for the density of states): 86 s on 16 vCPUs (AMD EPYC).", "Together these used 3.1 vCPU-hours."]}}